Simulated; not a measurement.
{"what": "Decomposition of CoH(PF3)4 in the gas", "formula": "CoP4HF12", "about": "The first step by which one uncharged molecule falls into two, in the gas, which competes with atomic layer deposition. Routes of several steps, chains of radicals, reactions between molecules and those on surfaces weren't searched, and any of them can be far faster. The molecule is a precursor, a co-reactant or a possible by-product of a cycle that deposits a conductor, and may never have been made. Formulas show which atoms are joined, and no multiple bonds.", "method": {"program": "The DFT code, in Gaussian basis sets, with all electrons and scalar relativity (X2C), but for the values that are marked as in plane waves.", "search": "The learned potential OrbMol-v2 searched each species' shapes, conformers and spins. It also ranked the breaking of every bond outside a ring, and the usual eliminations, in which an atom or group moves through a ring of up to six to another that then leaves. It sought the saddles of up to six with low products. DFT followed the loss of each ligand from a metal, and what the potential found likeliest of the rest. Retro-ene steps, those that break two bonds of a ring, and most within one alkyl group weren't searched.", "structures": "The lowest few forms of each low spin, and the saddles, were relaxed in PBE0-D3(BJ), which also gave the harmonic vibrations. That used x2c-TZVPPall on C and H, and the energies' basis on other atoms.", "energies": "Single points on those structures, each with a search for lower electronic states, in x2c-TZVPPall (quadruple zeta from K on) with added diffuse functions, and with no counterpoise correction. Open shells are unrestricted, and so is a singlet where that lowers it. Each species has the spin that is lowest in ωB97M-V, which is the main method, and a saddle has the molecule's. ωB97M(2) is a double hybrid, which can fail badly for a partly filled d shell.", "CCSD(T)": "On restricted Hartree–Fock orbitals, in x2c-TZVPPall, plus MP2's change on going to x2c-QZVPPall with added diffuse functions. Hf to Hg instead have cc-pwCVTZ-PP and cc-pwCVQZ-PP, with core potentials. The valence is correlated, with any shells just under it. It isn't extrapolated to a complete basis.", "plane_waves": "Four functionals that are used on metals' surfaces are shown for comparison, and enter no rate. They are PAW single points on the same structures and spins, with 10 Å or more between periodic images, and cutoffs centred on 510 or 570 eV. RPBE has no dispersion, and optB88-vdW is close kin to rev-vdW-DF2, so their agreement shows little.", "thermal_terms": "An ideal gas of rigid rotors with unscaled harmonic vibrations, in one conformer. The entropy of modes under about 100 cm⁻¹ is damped by Grimme's formula. All the methods share these terms, and the spin–orbit shift.", "charges_and_bond_orders": "Intrinsic charges come from the DFT code's own form of intrinsic atomic orbitals, and bond orders are Wiberg–Mayer indices in similar orbitals.", "rates": "A channel with a saddle has transition-state theory's rate, with no tunnelling. One without is a rough ceiling, as no path was calculated: the equilibrium constant, times the rate at which its products would rejoin at every collision of hard spheres 5 Å across. That ceiling and kT/h cap every channel. A barrier to rejoining, a change of spin or the need to line up can make the real rate lower by powers of ten. Each is then slowed to 100 Pa of N2 by Lindemann and Hinshelwood's formula, with strong collisions and harmonic states. They're forward rates alone, and an error of 10 kJ/mol changes one 8-fold at 300 °C. The shared entropies' error can be tenfold too, and isn't in the spread."}, "check_against_measurements": "On 25 measured binding enthalpies of neutral ligands (mostly CO on transition metals, and amines and ethers on group 13), ωB97M-V is off by a mean of 13 kJ/mol (12%), and misses the marks that were set beforehand. On 30 measured transition metals' bond enthalpies (nearly all to F, Cl or methyl, and none of them to Zr or Hf), ωB97M-V is off by a mean of 18 kJ/mol (4.8%), and passes the marks that were set beforehand. Against 5 measured rates of silanes' and aluminium alkyls' eliminations at high pressure, the rates were off by a mean factor of 18.1 in ωB97M-V, 19.8 in PBE0-D3(BJ) and 86.0 in r²SCAN-D4. As free-energy barriers, in ωB97M-V, 8 differences between them of over 0.2 eV (0.68 on average) were 29% off, and 100% had the right sign. So ωB97M-V missed our pass mark (tenfold, with differences under 50% off and 85% right in sign). No transition metal's rate was checked, nor the slowing at low pressure.", "searched": {"starts_of_the_molecule": 26, "channels_ranked_by_the_learned_potential": 6, "saddles_sought": 0, "saddles_that_it_found": 0}, "doubts": ["Some of these results are doubtful; see the notes after them."], "channels": [{"reaction": "CoH(PF3)4 → CoH(PF3)3 + PF3", "how": "a ligand leaves the metal", "products_less_the_molecule": {"enthalpy_at_298_K_kJ_per_mol": {"ωB97M-V": 186.0, "PBE0-D3(BJ)": 197.2, "r²SCAN-D4": 216.3, "ωB97M(2)": 238.1, "CCSD(T)": 205.5}, "agreement": "They agree on its sign, and span 52 kJ/mol, or 28% of ωB97M-V's.", "the_same_in_plane_waves": {"rev-vdW-DF2": 177.9, "r²SCAN+rVV10": 219.3, "optB88-vdW": 174.0, "RPBE": 135.5}, "PBE0-D3(BJ)_entropy_at_298_K_and_1_bar_J_per_mol_K": 199}, "ceiling_on_the_forward_rate_at_300_°C": {"log10_per_s_in_100_Pa_of_N2": {"ωB97M-V": 3.3, "PBE0-D3(BJ)": 2.3, "r²SCAN-D4": 0.6, "ωB97M(2)": -1.4, "CCSD(T)": 1.6}, "in_ωB97M-V": {"at_high_pressure": {"log10_per_s": 3.3, "Arrhenius_energy_kJ_per_mol": 186, "log10_of_the_prefactor_per_s": 20.3}, "log10_of_the_share_of_10_Pa_of_this_reactant_that_this_step_alone_would_split_at_equilibrium": -1.2}}}, {"reaction": "CoH(PF3)4 → Co(PF3)4 + H", "how": "a ligand leaves the metal", "products_less_the_molecule": {"enthalpy_at_298_K_kJ_per_mol": {"ωB97M-V": 288.7, "PBE0-D3(BJ)": 277.7, "r²SCAN-D4": 301.0, "ωB97M(2)": 356.4}, "agreement": "They agree on its sign, and span 79 kJ/mol, or 27% of ωB97M-V's.", "the_same_in_plane_waves": {"rev-vdW-DF2": 305.7, "r²SCAN+rVV10": 303.2, "optB88-vdW": 297.6, "RPBE": 264.9}, "PBE0-D3(BJ)_entropy_at_298_K_and_1_bar_J_per_mol_K": 141}, "ceiling_on_the_forward_rate_at_300_°C": {"log10_per_s_in_100_Pa_of_N2": {"ωB97M-V": -8.4, "PBE0-D3(BJ)": -7.4, "r²SCAN-D4": -9.5, "ωB97M(2)": -14.6}, "in_ωB97M-V": {"at_high_pressure": {"log10_per_s": -8.4, "Arrhenius_energy_kJ_per_mol": 288, "log10_of_the_prefactor_per_s": 17.8}, "log10_of_the_share_of_10_Pa_of_this_reactant_that_this_step_alone_would_split_at_equilibrium": -7.5}}}], "these_channels_together": {"conditions": "10 Pa of the vapour in 100 Pa of N2. In ωB97M-V at 300 °C the fastest is CoH(PF3)4 → CoH(PF3)3 + PF3, which has only a ceiling. It's for single molecules, with no oligomer counted.", "fastest_of_them_at_300_°C": "the same in every method", "log10_of_the_ceiling_on_the_forward_rate_per_s": {"100 °C": {"ωB97M-V": -5.8, "PBE0-D3(BJ)": -7.4, "r²SCAN-D4": -10.1, "ωB97M(2)": -13.1, "CCSD(T)": -8.5}, "200 °C": {"ωB97M-V": -0.3, "PBE0-D3(BJ)": -1.5, "r²SCAN-D4": -3.6, "ωB97M(2)": -6.0, "CCSD(T)": -2.4}, "300 °C": {"ωB97M-V": 3.3, "PBE0-D3(BJ)": 2.3, "r²SCAN-D4": 0.6, "ωB97M(2)": -1.4, "CCSD(T)": 1.6}, "400 °C": {"ωB97M-V": 5.7, "PBE0-D3(BJ)": 4.9, "r²SCAN-D4": 3.5, "ωB97M(2)": 1.8, "CCSD(T)": 4.3}}, "spread_across_methods_in_powers_of_ten": {"100 °C": 7.3, "200 °C": 5.7, "300 °C": 4.7, "400 °C": 3.9}, "°C_at_which_the_ceiling_on_the_forward_rate_reaches_0.01_per_s": {"ωB97M-V": 165, "PBE0-D3(BJ)": 190, "r²SCAN-D4": 235, "ωB97M(2)": 285, "CCSD(T)": 210}, "°C_at_which_CoH(PF3)4 → CoH(PF3)3 + PF3_alone_would_split_1%_of_10_Pa_of_its_reactant_at_equilibrium": {"ωB97M-V": 250, "PBE0-D3(BJ)": 280, "r²SCAN-D4": 330, "ωB97M(2)": 395, "CCSD(T)": 300}}, "species": [{"species": "CoH(PF3)4", "spin_in_ωB97M-V": "singlet", "spins_relaxed_in_DFT": ["singlet"], "in_PBE0-D3(BJ)": {"ligands": [{"ligand": "PF3", "count": 4, "distances_Å": {"Co–P": [2.045]}, "summed_bond_order": 0.59, "intrinsic_charge_e": 0.01}, {"ligand": "H", "count": 1, "distances_Å": {"Co–H": [1.476]}, "summed_bond_order": 0.48, "intrinsic_charge_e": -0.17}], "centre's_charge_e": {"intrinsic": 0.05, "Bader": -0.08}, "dipole_moment_D": 0.25, "highest_filled_level_eV": -8.02, "orbital_gap_eV": 6.44, "zero_point_energy_kJ_per_mol": 136.3, "entropy_at_298_K_J_per_mol_K": 606, "atoms_Å": "Co 0.000 0.000 0.000; F 1.734 -2.573 0.173; P 1.676 -1.112 -0.367; F 2.049 -1.427 -1.847; F 3.087 -0.646 0.116; F -1.138 -2.174 1.906; P -1.296 -0.703 1.418; F -2.813 -0.765 1.071; F -1.421 -0.022 2.818; F -2.359 0.874 -1.825; P -0.821 0.983 -1.594; F -0.372 0.578 -3.030; F -0.688 2.532 -1.757; F -0.098 2.720 1.525; P 0.829 1.582 1.018; F 1.598 1.306 2.340; F 1.899 2.456 0.309; H -0.595 -1.137 -0.728"}}, {"species": "CoH(PF3)3", "spin_in_ωB97M-V": "singlet", "spins_relaxed_in_DFT": ["singlet", "triplet"], "other_low_spins'_electronic_energies_over_it_kJ_per_mol": {"triplet": {"ωB97M-V": 20.1, "PBE0-D3(BJ)": 16.2, "r²SCAN-D4": 36.5, "ωB97M(2)": 147.7}}, "in_PBE0-D3(BJ)": {"ligands": [{"ligand": "PF3", "count": 1, "distances_Å": {"Co–P": [2.058]}, "summed_bond_order": 0.71, "intrinsic_charge_e": 0.07}, {"ligand": "PF3", "count": 2, "distances_Å": {"Co–P": [2.033]}, "summed_bond_order": 0.69, "intrinsic_charge_e": 0.08}, {"ligand": "H", "count": 1, "distances_Å": {"Co–H": [1.496]}, "summed_bond_order": 0.48, "intrinsic_charge_e": -0.23}], "centre's_charge_e": {"intrinsic": 0.0, "Bader": 0.11}, "atoms_Å": "Co 0.000 0.000 0.000; F 2.251 1.632 1.511; P 1.103 0.585 1.635; F 0.321 1.254 2.802; F 1.886 -0.482 2.463; F -1.304 -1.683 2.357; P -1.309 -1.311 0.838; F -1.430 -2.757 0.269; F -2.804 -0.894 0.741; F 0.737 2.976 -0.838; P -0.018 1.653 -1.185; F 0.422 1.547 -2.677; F -1.427 2.278 -1.400; H -0.932 -0.353 -1.115"}}, {"species": "PF3", "spin_in_ωB97M-V": "singlet", "in_PBE0-D3(BJ)": {"bond_lengths_Å": {"P–F": [1.57]}, "atoms_Å": "F 0.000 0.000 0.000; P -0.505 -0.450 -1.419; F -0.763 -1.964 -1.078; F -1.989 0.050 -1.281"}}, {"species": "Co(PF3)4", "spin_in_ωB97M-V": "doublet", "spins_relaxed_in_DFT": ["doublet"], "in_PBE0-D3(BJ)": {"ligands": [{"ligand": "PF3", "count": 3, "distances_Å": {"Co–P": [2.086]}, "summed_bond_order": 0.6, "intrinsic_charge_e": -0.03}, {"ligand": "PF3", "count": 1, "distances_Å": {"Co–P": [2.106]}, "summed_bond_order": 0.6, "intrinsic_charge_e": -0.03}], "centre's_charge_e": {"intrinsic": 0.13, "Bader": 0.06}, "atoms_Å": "Co 0.000 0.000 0.000; F -0.039 -1.443 2.776; P 0.138 -0.058 2.080; F 1.450 0.393 2.795; F -0.852 0.769 2.959; F 1.649 2.707 0.181; P 0.314 2.061 -0.300; F -0.670 3.084 0.343; F 0.305 2.630 -1.751; F 1.788 -2.296 -1.149; P 1.613 -0.746 -1.092; F 3.074 -0.364 -0.700; F 1.740 -0.443 -2.617; F -2.129 0.191 -2.345; P -1.898 -0.173 -0.845; F -2.560 -1.586 -0.847; F -3.097 0.641 -0.265"}}, {"species": "H", "spin_in_ωB97M-V": "doublet"}], "relaxed_again_in_plane_waves": {"method": "From the same search, relaxed in rev-vdW-DF2 with the spin held, and with vibrations by finite differences. Its entropy is harmonic, at 1 bar, with softer modes raised to 50 cm⁻¹.", "species": [{"species": "CoH(PF3)4", "in_rev-vdW-DF2": {"spin": "singlet", "entropy_at_298_K_J_per_mol_K": 646, "wavenumbers_cm⁻¹_(imaginary_as_negative)": "20 20 21 32 46 46 67 67 72 177 181 182 206 212 212 215 224 224 328 328 336 340 350 350 356 356 389 390 403 490 490 505 509 635 636 808 809 813 822 824 824 844 844 850 861 862 907 2002"}}]}, "notes_on_the_results": {"doubts": ["The energy of CoH(PF3)4 → Co(PF3)4 + H by ωB97M(2) lies 55 kJ/mol outside the other functionals' 294 to 318 (all electronic). Either side may be wrong."]}, "run_times": ["search over shapes, conformers and spins, with the learned potential OrbMol-v2, 4 runs (4 to 18 atoms): 14 to 179 s each on 4 vCPUs (AMD EPYC).", "rev-vdW-DF2 relaxations and vibrations in plane waves, in the DFT code (18 atoms): 701 s on 16 vCPUs (AMD EPYC).", "single points in four functionals in plane waves, in the DFT code, 3 runs (17 to 18 atoms): 89 to 112 s each on 16 vCPUs (AMD EPYC).", "PBE0-D3(BJ) relaxations and vibrations, in the DFT code, 2 runs (17 to 18 atoms): 301 to 3,607 s each on 16 vCPUs (AMD EPYC).", "single points in four functionals, with PBE0's charges and bond orders, in the DFT code, 2 runs (17 to 18 atoms): 120 to 231 s each on 16 vCPUs (AMD EPYC).", "survey of the ways to fall apart, with the learned potential OrbMol-v2 (18 atoms): 141 s on 4 vCPUs (AMD EPYC).", "CCSD(T) in a triple-zeta basis, and MP2 in a quadruple-zeta one, in the DFT code, 2 runs (14 to 18 atoms): 53 to 75 s each on one H200.", "PBE0-D3(BJ) relaxations and vibrations, in the DFT code (14 atoms): 3,907 s on 8 vCPUs (AMD EPYC).", "single points in four functionals, with PBE0's charges and bond orders, in the DFT code, 2 runs (14 atoms): 351 to 404 s each on 8 vCPUs (AMD EPYC).", "single points in four functionals in plane waves, in the DFT code, 3 runs (1 to 14 atoms): 48 to 249 s each on 8 vCPUs (AMD EPYC).", "PBE0-D3(BJ) relaxations and vibrations, in the DFT code, 2 runs (1 to 4 atoms): 3 to 19 s each on 4 vCPUs (AMD EPYC).", "single points in four functionals, with PBE0's charges and bond orders, in the DFT code, 2 runs (1 to 4 atoms): 4 to 13 s each on 4 vCPUs (AMD EPYC).", "CCSD(T) in a triple-zeta basis, and MP2 in a quadruple-zeta one, in the DFT code, 2 runs (1 to 4 atoms): 2 to 8 s each on 4 vCPUs (AMD EPYC).", "CCSD(T), with no result as it ran out of memory: 197 s on one H100.", "CCSD(T), not tried on CPUs once it had given no value on a GPU: 3 s on 4 vCPUs (AMD EPYC)."]}